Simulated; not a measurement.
{"material": "amorphous Al₀.₈Ta₀.₂O₁.₇ on monolayer WS₂", "family": "amorphous insulators on monolayer channels", "design": {"channel": "WS2", "host": "Al", "guest": "Ta", "share": 0.2, "nitrogen": 0}, "what": "one periodic stack of amorphous Al₀.₈Ta₀.₂O₁.₇ and monolayer WS₂, with two interfaces", "formula": "Al37Ta9W12H8O82S24", "method": "A stack is periodic, with one perfect trigonal prismatic sheet of 12 formula units between the two faces of a film of the insulator. The film was melted and quenched alone by the learned potential PET-MAD, with every mass set to 25 u, and four hydrogens on each face, which extra anions balance (two H₂O in an oxide). Restraints kept it within 21 Å, the anions apart, and each hydrogen on an anion near its face. That potential, with D3's dispersion, laid the sheet on the film and set the stack's height. Then r²SCAN+rVV10 relaxed its atoms for up to about eight steps at Γ, and r²SCAN at one other k-point lined up the sheet and the film's middle by the potentials at their atoms. The insulator's edges are medians over 6 cells of the glass alone, which PET-MAD quenched and r²SCAN relaxed. They are from PBE0 with 1/ε∞ of exact exchange, in one snapshot of PET-MAD's zero-point and 300 K vibrations. The sheet is cut from the 2H crystal, as r²SCAN+rVV10 relaxes that. Its edges are the free sheet's in HSE06, each moved as spin–orbit coupling moves r²SCAN's. The code is our DFT code, but for the crystal, the spin–orbit shifts and the glass's ε∞, which are VASP's.", "check_against_measurements": {"summary": "This method failed its check, against 20 barriers for holes by photoemission on MoS₂ and WS₂ of one or more layers. A change of insulator was 1.31 eV off (root mean square), where 0.5 was allowed and predicting no change gives 1.28. The values were 1.0 eV off, and the worst, one each of TiO₂ and ZnO, 2.5 eV. Three changes of channel on silica were 0.95 eV off, against 0.57. Six conduction edges by internal photoemission were from 0.4 eV too low to 1.4 eV too high. These figures are from before hydrogen was tethered to the anions in the melt. The channel's gap, which the barrier for electrons subtracts, is unchecked, as are the density, the permittivity and the bonds.", "properties": {}}, "caveats": ["The barriers rest on the dipoles of the film's faces, which the potential and the assumed amount of hydrogen set, and the standard errors leave that out. The potential feels no long-range field, and nothing keeps a film unpolarised. So a stack's barriers are for the film's middle, between faces whose own can differ by 2 eV. An insulator that is grown on a sheet may meet it quite differently, and its screening of the sheet's gap isn't included.", "A stack has a gap if r²SCAN gives it over 0.3 eV at its one k-point. The others are averaged in, and the mean is unsound if they are the majority.", "By our own rule, a cell is partly crystallised if its cations' strongest Bragg peak is over half a perfect crystal's. Glassy ones have 0.15 to 0.4 of it, and some lie between.", "The hybrid's gaps of these glasses can miss those of real films by about 2 eV either way. Silica's is 9.9 eV against a measured 8.9 (Afanas'ev and Stesmans, 2000).", "The quick quench leaves defects in some films, such as molecules of water, or silicon with under four anions."], "against_photoemission": "This very pair wasn't compared. In the check's Al₂O₃ on monolayer WS₂, the barrier for holes is 0.32 eV above one group's measured value. This design may miss by another amount.", "this_stack": {"electron_barrier_ev": 1.392, "hole_barrier_ev": 3.606, "r2scan_gap_at_one_k_point_ev": 2.275}, "mean_of_all_stacks": {"electron_barrier_ev": 1.822, "hole_barrier_ev": 3.184, "percent_with_a_gap": 100.0}, "partly_crystallised": false, "strongest_bragg_peak_of_the_cations": 0.238, "closest_pair_across_without_hydrogen": {"atoms": "S–O", "angstrom": 3.08}, "hydrogens_on_no_anion": 0, "oxygens_with_two_or_more_hydrogens": 1, "quench_ps": 14.4, "structure_from_learned_potential": {"lattice_angstrom": [[10.97, 0.0, 0.0], [-5.485, 9.5, 0.0], [0.0, 0.0, 25.701]], "sites_fractional": [["W", 0.1436, 0.6521, 0.0573], ["S", 0.8097, 0.318, 0.9968], ["S", 0.8108, 0.3191, 0.1188], ["W", 0.3099, 0.9859, 0.0577], ["S", 0.977, 0.652, 0.9967], ["S", 0.9772, 0.6516, 0.1183], ["W", 0.1434, 0.1521, 0.0569], ["S", 0.8117, 0.8199, 0.9968], ["S", 0.8102, 0.8187, 0.1186], ["W", 0.3099, 0.4847, 0.0566], ["S", 0.9767, 0.1525, 0.9966], ["S", 0.9781, 0.1534, 0.1182], ["W", 0.4784, 0.8198, 0.0569], ["S", 0.1434, 0.4857, 0.9963], ["S", 0.1453, 0.4872, 0.1183], ["W", 0.4768, 0.3197, 0.0573], ["S", 0.143, 0.9843, 0.9972], ["S", 0.144, 0.9866, 0.1185], ["W", 0.6455, 0.6521, 0.057], ["S", 0.3103, 0.3187, 0.9959], ["S", 0.309, 0.3185, 0.1171], ["W", 0.8105, 0.9858, 0.058], ["S", 0.4778, 0.6524, 0.9962], ["S", 0.4779, 0.6514, 0.1165], ["W", 0.6445, 0.1524, 0.058], ["S", 0.3111, 0.8198, 0.9966], ["S", 0.3111, 0.8197, 0.1175], ["W", 0.8103, 0.485, 0.0576], ["S", 0.4766, 0.1524, 0.9977], ["S", 0.477, 0.1529, 0.1185], ["W", 0.9769, 0.8183, 0.0579], ["S", 0.644, 0.485, 0.9965], ["S", 0.6435, 0.4855, 0.1184], ["W", 0.977, 0.3194, 0.0576], ["S", 0.6451, 0.9865, 0.997], ["S", 0.643, 0.9851, 0.1187], ["O", 0.4622, 0.9951, 0.6175], ["Al", 0.6923, 0.9056, 0.5681], ["O", 0.6289, 0.5781, 0.8132], ["Ta", 0.5045, 0.0696, 0.5462], ["O", 0.7003, 0.7572, 0.5492], ["O", 0.638, 0.7819, 0.2411], ["Al", 0.7459, 0.407, 0.5906], ["O", 0.6447, 0.1274, 0.4961], ["Al", 0.923, 0.4389, 0.4737], ["Al", 0.5553, 0.597, 0.374], ["O", 0.653, 0.2257, 0.5984], ["O", 0.6477, 0.4894, 0.6022], ["Al", 0.9971, 0.1519, 0.5715], ["O", 0.9799, 0.0694, 0.6328], ["Al", 0.8674, 0.2827, 0.2622], ["O", 0.359, 0.6828, 0.2185], ["Al", 0.0305, 0.0082, 0.7836], ["Al", 0.8422, 0.4703, 0.7001], ["O", 0.9621, 0.4561, 0.7435], ["Al", 0.0806, 0.1019, 0.4418], ["O", 0.9228, 0.2927, 0.3316], ["O", 0.9253, 0.8402, 0.8114], ["O", 0.1682, 0.2831, 0.3114], ["Al", 0.1532, 0.3372, 0.8228], ["Al", 0.1766, 0.5913, 0.2397], ["O", 0.8623, 0.9716, 0.3225], ["Al", 0.7976, 0.2279, 0.3811], ["O", 0.7006, 0.9193, 0.6353], ["O", 0.4176, 0.4244, 0.5212], ["O", 0.4251, 0.2724, 0.4489], ["O", 0.7475, 0.2737, 0.8106], ["O", 0.092, 0.4973, 0.5004], ["Ta", 0.8293, 0.0494, 0.6834], ["O", 0.4176, 0.2738, 0.3223], ["O", 0.9017, 0.0042, 0.7396], ["Al", 0.7845, 0.0995, 0.4707], ["O", 0.9741, 0.7068, 0.3298], ["O", 0.415, 0.3259, 0.7613], ["Ta", 0.3318, 0.6399, 0.6549], ["Al", 0.3593, 0.763, 0.5307], ["O", 0.1824, 0.963, 0.6335], ["Ta", 0.5655, 0.5707, 0.5635], ["O", 0.5172, 0.3171, 0.8649], ["Al", 0.4706, 0.4159, 0.8249], ["O", 0.4114, 0.0646, 0.3933], ["O", 0.6602, 0.0674, 0.7088], ["Ta", 0.8158, 0.6515, 0.7964], ["O", 0.5926, 0.1014, 0.8952], ["O", 0.6602, 0.7794, 0.3877], ["O", 0.7977, 0.1063, 0.2469], ["O", 0.0759, 0.1459, 0.8314], ["Al", 0.3129, 0.9417, 0.659], ["O", 0.89, 0.5585, 0.8326], ["O", 0.0406, 0.3927, 0.8417], ["O", 0.4227, 0.0971, 0.6955], ["O", 0.4165, 0.1733, 0.5416], ["O", 0.8257, 0.607, 0.7268], ["Al", 0.1682, 0.1121, 0.6304], ["Al", 0.5832, 0.1433, 0.6605], ["Al", 0.365, 0.1428, 0.753], ["O", 0.2573, 0.1209, 0.8923], ["O", 0.3618, 0.3913, 0.2261], ["O", 0.557, 0.8651, 0.3104], ["Ta", 0.502, 0.2548, 0.3819], ["Al", 0.5727, 0.8805, 0.3795], ["Al", 0.8485, 0.6704, 0.4802], ["O", 0.0977, 0.9893, 0.2719], ["O", 0.8777, 0.2794, 0.4442], ["O", 0.4932, 0.1248, 0.7908], ["O", 0.2347, 0.6608, 0.5823], ["Al", 0.3137, 0.8838, 0.3879], ["Al", 0.9208, 0.4225, 0.8133], ["O", 0.6092, 0.4796, 0.3951], ["O", 0.3231, 0.4189, 0.8437], ["O", 0.7641, 0.3549, 0.2468], ["O", 0.3567, 0.6347, 0.4933], ["O", 0.8976, 0.5584, 0.4385], ["O", 0.1758, 0.2796, 0.4664], ["O", 0.4735, 0.5574, 0.313], ["O", 0.1559, 0.3442, 0.7507], ["O", 0.0683, 0.0389, 0.379], ["O", 0.3188, 0.8982, 0.516], ["O", 0.8993, 0.4883, 0.6325], ["O", 0.8655, 0.4471, 0.5383], ["Al", 0.1127, 0.4153, 0.3227], ["Ta", 0.046, 0.4954, 0.58], ["Al", 0.3147, 0.3696, 0.7192], ["O", 0.119, 0.7147, 0.2307], ["O", 0.38, 0.5541, 0.7055], ["O", 0.6839, 0.3068, 0.702], ["O", 0.6718, 0.5547, 0.4967], ["Al", 0.5195, 0.4542, 0.4582], ["Al", 0.0556, 0.0892, 0.3156], ["O", 0.1544, 0.8114, 0.4237], ["Al", 0.6512, 0.185, 0.7547], ["Al", 0.2982, 0.2198, 0.5113], ["O", 0.4567, 0.6257, 0.6046], ["O", 0.6791, 0.2823, 0.3677], ["Al", 0.9846, 0.7059, 0.397], ["Al", 0.0509, 0.3821, 0.7109], ["O", 0.2571, 0.5896, 0.3003], ["Al", 0.7264, 0.9466, 0.2767], ["O", 0.8332, 0.0622, 0.5379], ["O", 0.8829, 0.7768, 0.4221], ["O", 0.895, 0.029, 0.4452], ["O", 0.4164, 0.5169, 0.4215], ["Al", 0.3538, 0.3731, 0.2923], ["Ta", 0.1111, 0.8272, 0.2835], ["Al", 0.1571, 0.8792, 0.4899], ["O", 0.9986, 0.7569, 0.5175], ["O", 0.188, 0.0348, 0.7603], ["O", 0.1667, 0.1742, 0.5636], ["Al", 0.854, 0.9073, 0.3905], ["O", 0.9148, 0.2438, 0.6788], ["O", 0.1753, 0.0462, 0.4801], ["O", 0.0235, 0.3229, 0.5781], ["O", 0.3185, 0.7891, 0.6816], ["O", 0.4083, 0.8054, 0.4043], ["O", 0.0461, 0.4172, 0.251], ["O", 0.7015, 0.0481, 0.4014], ["O", 0.2669, 0.8744, 0.321], ["O", 0.5347, 0.8871, 0.5442], ["Al", 0.4494, 0.6913, 0.2797], ["Ta", 0.2378, 0.4768, 0.4529], ["Al", 0.5857, 0.2114, 0.8497], ["O", 0.1376, 0.4954, 0.6561], ["O", 0.1483, 0.4725, 0.3922], ["O", 0.2685, 0.262, 0.6664], ["H", 0.668, 0.7564, 0.2098], ["H", 0.4473, 0.4158, 0.2079], ["H", 0.4044, 0.7112, 0.1851], ["H", 0.6646, 0.299, 0.252], ["H", 0.2562, 0.0344, 0.8847], ["H", 0.5227, 0.0667, 0.922], ["H", 0.3553, 0.1986, 0.8847], ["H", 0.138, 0.1347, 0.8572]]}, "structure_after_r2scan": {"lattice_angstrom": [[10.97, 0.0, 0.0], [-5.485, 9.5, 0.0], [0.0, 0.0, 25.701]], "sites_fractional": [["W", 0.1131, 0.6127, 0.0532], ["S", 0.7803, 0.2795, 0.9926], ["S", 0.7803, 0.2793, 0.1149], ["W", 0.2799, 0.9469, 0.0534], ["S", 0.9462, 0.6124, 0.9924], ["S", 0.9469, 0.612, 0.1148], ["W", 0.1132, 0.1125, 0.0532], ["S", 0.7809, 0.7799, 0.9926], ["S", 0.7799, 0.7792, 0.1148], ["W", 0.2798, 0.4458, 0.0532], ["S", 0.9463, 0.113, 0.9924], ["S", 0.9473, 0.113, 0.1147], ["W", 0.4474, 0.7798, 0.0531], ["S", 0.1131, 0.4458, 0.9922], ["S", 0.1144, 0.4474, 0.1147], ["W", 0.4464, 0.2797, 0.0533], ["S", 0.1121, 0.9448, 0.9925], ["S", 0.1136, 0.9465, 0.1147], ["W", 0.6143, 0.6127, 0.0532], ["S", 0.2798, 0.28, 0.9921], ["S", 0.279, 0.2786, 0.114], ["W", 0.7802, 0.9463, 0.0537], ["S", 0.4472, 0.6126, 0.992], ["S", 0.4476, 0.6122, 0.1135], ["W", 0.6137, 0.113, 0.0537], ["S", 0.2803, 0.7801, 0.9921], ["S", 0.2799, 0.7801, 0.1136], ["W", 0.7803, 0.4458, 0.0538], ["S", 0.4471, 0.1133, 0.9928], ["S", 0.4466, 0.1134, 0.1146], ["W", 0.9469, 0.7789, 0.0539], ["S", 0.6141, 0.4461, 0.9923], ["S", 0.6131, 0.4459, 0.1146], ["W", 0.9469, 0.2797, 0.0537], ["S", 0.6142, 0.9466, 0.9927], ["S", 0.6132, 0.9459, 0.1148], ["O", 0.471, 0.0064, 0.619], ["Al", 0.7007, 0.9167, 0.5694], ["O", 0.6366, 0.5854, 0.8159], ["Ta", 0.5131, 0.0815, 0.5477], ["O", 0.7086, 0.7688, 0.55], ["O", 0.6451, 0.7911, 0.2436], ["Al", 0.7558, 0.4194, 0.5921], ["O", 0.6529, 0.1387, 0.4977], ["Al", 0.9329, 0.4522, 0.4755], ["Al", 0.5626, 0.6087, 0.3745], ["O", 0.663, 0.2374, 0.5997], ["O", 0.6562, 0.5004, 0.6035], ["Al", 0.0069, 0.1638, 0.5725], ["O", 0.9897, 0.0817, 0.6338], ["Al", 0.8764, 0.2952, 0.2641], ["O", 0.3659, 0.69, 0.2194], ["Al", 0.0385, 0.019, 0.785], ["Al", 0.8507, 0.4826, 0.7019], ["O", 0.9703, 0.4665, 0.7446], ["Al", 0.0892, 0.1143, 0.4428], ["O", 0.932, 0.3047, 0.3337], ["O", 0.9334, 0.8516, 0.8126], ["O", 0.1772, 0.2958, 0.3135], ["Al", 0.1613, 0.3472, 0.8243], ["Al", 0.1855, 0.6056, 0.2424], ["O", 0.8696, 0.9833, 0.324], ["Al", 0.8066, 0.2403, 0.383], ["O", 0.7093, 0.9322, 0.6365], ["O", 0.426, 0.4353, 0.5223], ["O", 0.4323, 0.2848, 0.4498], ["O", 0.7553, 0.2869, 0.8118], ["O", 0.1023, 0.5122, 0.502], ["Ta", 0.8388, 0.0618, 0.6847], ["O", 0.4265, 0.2859, 0.3229], ["O", 0.9117, 0.0184, 0.7409], ["Al", 0.7932, 0.1115, 0.4722], ["O", 0.9845, 0.7207, 0.3308], ["O", 0.4231, 0.3356, 0.7631], ["Ta", 0.3413, 0.6524, 0.6566], ["Al", 0.3679, 0.7746, 0.5319], ["O", 0.1908, 0.9743, 0.6347], ["Ta", 0.5743, 0.5816, 0.5645], ["O", 0.5238, 0.3222, 0.8665], ["Al", 0.4785, 0.4234, 0.8276], ["O", 0.4183, 0.0779, 0.3949], ["O", 0.6697, 0.0799, 0.7101], ["Ta", 0.8235, 0.6622, 0.7985], ["O", 0.601, 0.1023, 0.894], ["O", 0.6676, 0.7911, 0.389], ["O", 0.8057, 0.1188, 0.2491], ["O", 0.083, 0.1563, 0.8326], ["Al", 0.3213, 0.9532, 0.6605], ["O", 0.9005, 0.5711, 0.834], ["O", 0.0491, 0.4037, 0.8426], ["O", 0.4318, 0.1092, 0.6966], ["O", 0.4251, 0.185, 0.5428], ["O", 0.8326, 0.6178, 0.729], ["Al", 0.1774, 0.124, 0.6317], ["Al", 0.5922, 0.1551, 0.6616], ["Al", 0.3732, 0.1529, 0.7545], ["O", 0.2568, 0.115, 0.8914], ["O", 0.3621, 0.3995, 0.2264], ["O", 0.5641, 0.8773, 0.3118], ["Ta", 0.5107, 0.2682, 0.3828], ["Al", 0.5805, 0.8926, 0.3808], ["Al", 0.8568, 0.6832, 0.4813], ["O", 0.1061, 0.0033, 0.273], ["O", 0.8868, 0.2917, 0.4464], ["O", 0.5006, 0.1334, 0.7918], ["O", 0.2446, 0.6729, 0.5839], ["Al", 0.3218, 0.8974, 0.3889], ["Al", 0.9293, 0.4343, 0.8147], ["O", 0.6169, 0.4924, 0.3963], ["O", 0.3309, 0.4274, 0.8453], ["O", 0.7724, 0.3663, 0.2495], ["O", 0.3683, 0.646, 0.4955], ["O", 0.9072, 0.5714, 0.44], ["O", 0.1843, 0.2919, 0.4677], ["O", 0.4799, 0.5677, 0.3137], ["O", 0.1643, 0.3548, 0.7521], ["O", 0.0762, 0.0513, 0.3801], ["O", 0.3261, 0.9092, 0.5176], ["O", 0.9082, 0.4998, 0.6344], ["O", 0.8749, 0.4589, 0.5401], ["Al", 0.122, 0.4284, 0.3241], ["Ta", 0.0556, 0.5072, 0.5819], ["Al", 0.3233, 0.3805, 0.7211], ["O", 0.1274, 0.727, 0.2319], ["O", 0.387, 0.5651, 0.7074], ["O", 0.6928, 0.3187, 0.7033], ["O", 0.68, 0.5665, 0.4977], ["Al", 0.5272, 0.4667, 0.4591], ["Al", 0.0635, 0.1016, 0.3166], ["O", 0.1626, 0.8239, 0.4249], ["Al", 0.6594, 0.1968, 0.7561], ["Al", 0.307, 0.2313, 0.5122], ["O", 0.465, 0.6351, 0.6064], ["O", 0.6884, 0.2954, 0.3709], ["Al", 0.9928, 0.7182, 0.3979], ["Al", 0.0601, 0.3935, 0.7122], ["O", 0.2666, 0.6046, 0.3028], ["Al", 0.7336, 0.958, 0.2779], ["O", 0.8416, 0.0741, 0.5396], ["O", 0.8905, 0.7886, 0.4231], ["O", 0.9035, 0.041, 0.4466], ["O", 0.4243, 0.5296, 0.4225], ["Al", 0.3618, 0.3836, 0.2925], ["Ta", 0.1206, 0.8413, 0.2842], ["Al", 0.1657, 0.8914, 0.491], ["O", 0.0069, 0.7694, 0.5186], ["O", 0.196, 0.0452, 0.7615], ["O", 0.1769, 0.1866, 0.5651], ["Al", 0.8622, 0.9196, 0.3915], ["O", 0.9246, 0.2558, 0.6794], ["O", 0.1839, 0.0584, 0.4811], ["O", 0.0337, 0.335, 0.5787], ["O", 0.3253, 0.8002, 0.6833], ["O", 0.4171, 0.8202, 0.4065], ["O", 0.0553, 0.4315, 0.2538], ["O", 0.7097, 0.0602, 0.4031], ["O", 0.2763, 0.8874, 0.322], ["O", 0.5431, 0.8989, 0.5456], ["Al", 0.4588, 0.7033, 0.2803], ["Ta", 0.2468, 0.4896, 0.4544], ["Al", 0.5922, 0.2168, 0.8513], ["O", 0.1471, 0.5063, 0.6571], ["O", 0.1567, 0.4856, 0.394], ["O", 0.277, 0.2732, 0.6681], ["H", 0.6726, 0.7606, 0.2129], ["H", 0.4398, 0.4138, 0.2051], ["H", 0.408, 0.7174, 0.1854], ["H", 0.6737, 0.3055, 0.2438], ["H", 0.2562, 0.0302, 0.8809], ["H", 0.5292, 0.0054, 0.8969], ["H", 0.3547, 0.1935, 0.8863], ["H", 0.1424, 0.142, 0.8588]]}, "definitions": "The barrier for holes is the channel's valence edge less the insulator's, and that for electrons is the insulator's conduction edge less the channel's. By our own rule, the glass's valence edge passes over one filled level for every 20 anions, which in oxides usually puts it 0.2 to 0.7 eV under the highest, and with nitrogen can put it further. Its conduction edge passes over up to as many empty levels that are spread over fewer than ten atoms.", "run_times": ["r²SCAN and HSE06 on the channel in our DFT code, 2 runs (3 to 12 atoms): 22 to 28 s each on 16 vCPUs (AMD EPYC, Intel Xeon).", "melt, quench and vibrations of the glass with PET-MAD, 6 runs (119 atoms): 1,177 to 2,408 s each on 4 vCPUs (AMD EPYC, Intel Xeon).", "r²SCAN relaxation of the glass in our DFT code, 6 runs (119 atoms): 113 to 443 s each on 16 vCPUs (AMD EPYC, Intel Xeon).", "levels of the glass in our DFT code, once with HSE06 and twice with dielectric-dependent PBE0, 6 runs (119 atoms): 193 to 352 s each on 16 vCPUs (AMD EPYC, Intel Xeon).", "melt and quench of the film with PET-MAD, 16 runs (136 atoms): 1,854 to 2,427 s each on 4 vCPUs (AMD EPYC).", "relaxation of the sheet on the film with PET-MAD and D3, 16 runs (172 atoms): 475 to 859 s each on 4 vCPUs (AMD EPYC).", "r²SCAN+rVV10 relaxation of the stack in our DFT code, 16 runs (172 atoms): 51 to 138 s each on 16 vCPUs (AMD EPYC, Intel Xeon)."]}